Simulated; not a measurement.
{"formula": "Ti2NiSb2", "space_group": "P6_3/mmc", "property": "Mössbauer parameters", "of": {"nucleus": "121Sb"}, "method": {"name": "r²SCAN", "program": "dft", "known_error": "In our tests its isomer shifts missed 16 measured ones by 0.5 mm/s on average, and its quadrupole couplings missed 83 measured ones of various elements, three of them Sb's, by 10% in the median."}, "notes": ["The parameters are for atoms at rest. Velocities are for the γ ray of 37.13 keV. The coupling is eQVzz, for the ground level's tabulated quadrupole moment Q of −543 mb (Stone, IAEA, INDC(NDS)-0833, 2021). A site's number counts its element's sites in the structure's order.", "The hyperfine field rests on the calculated magnetic order, leaves out its orbital and dipolar parts, and isn't given as a value. At Sb in Pd₂MnSb it was 15% too large (Phys. Rev. C 13, OSTI 7362589).", "The isomer shift is against InSb, from the density at the nucleus by a straight line that is fitted to the measured shifts of 16 sites. In our tests that line put InSb itself at +0.47 mm/s, and not at zero. How well it ranks similar crystals hasn't been tested.", "Spin–orbit coupling is left out, which can move the gradients at and beside Sb. In our tests it moved some heavy elements' by next to nothing, and Bi's in Bi₂Se₃ by over half.", "The gradients are those of the magnetic state, whose order, uneven filling of the orbitals or slight distortion can give a site a gradient or an asymmetry that the structure's symmetry forbids."], "caution": "The crystal's structure or ground state is in some doubt; see the notes after the results.", "structure": {"cell": {"a": 4.206, "c": 11.986}, "sites": [["Ti", "4f", "1/3", "2/3", 0.6182], ["Ni", "2b", 0, 0, 0.25], ["Sb", "2a", 0, 0, 0], ["Sb", "2c", "1/3", "2/3", 0.25]], "relaxed_in": "r²SCAN", "starting_structure": "a guess, made by putting other elements into a known structure and scaling its cell"}, "values": {"sites": {"Sb1": {"isomer_shift_mm_per_s": 1.28, "quadrupole_coupling_mm_per_s": -8.93, "Vzz_1e21_V_per_m2": 20.4, "asymmetry": 0.01, "Vzz_axis": "along c (towards a neighbouring Ni)", "contact_hyperfine_field_T": null}, "Sb2": {"isomer_shift_mm_per_s": 2.76, "quadrupole_coupling_mm_per_s": 0.19, "Vzz_1e21_V_per_m2": -0.43, "asymmetry": 0.65, "Vzz_axis": "along c", "contact_hyperfine_field_T": null}}, "mean_isomer_shift_mm_per_s": 2.02}, "ground_state": {"method": "r²SCAN", "program": "dft", "energy_above_hull_meV_per_atom": 168, "magnetic_order": "antiferromagnetic"}, "notes_on_the_results": {"notes": ["At Sb1 the calculation gives a contact hyperfine field of zero.", "At Sb2 the calculation gives a contact hyperfine field of size 0.7 T.", "By Löwdin's projections, Sb1's valence shell holds 1.60 s and 3.90 p electrons, of which the p orbital along the axis of Vzz holds 1.21 electrons, and the two across it 1.35 each on average; Sb2's valence shell holds 1.53 s and 3.87 p electrons, of which the p orbital along the axis of Vzz holds 1.31 electrons, and the two across it 1.28 each on average. These counts move charge from anions to cations, so they compare only between sites with like neighbours, and to about 0.03 electron. In our tests an imbalance of under 0.2 electron followed the gradient poorly. In a few test crystals an s electron was worth about −19 mm/s of shift, and a p electron +1.", "The remaining notes are on the crystal's structure and ground state.", "Only some starts reach its moments, and DFT often gives such a metal moments that the real one lacks, so this one's may not be real."]}, "run_times": {"this_property": ["r²SCAN single point with electric field gradients, 2 runs (20 atoms, spin-polarised): 65 s (240 k-points) and 1.9 min (504 k-points) on 16 vCPUs.", "r²SCAN single point (20 atoms, 288 k-points, spin-polarised): 90 s on 16 vCPUs (AMD EPYC).", "Together these used 71 vCPU-minutes."]}}